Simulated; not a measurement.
{"property": "capture of carriers at a defect's level", "host": "monoclinic HfO₂", "formula": "HfO2", "space_group": "P2_1/c", "defect": "Sc on a site of Hf next to an interstitial Cu", "symbol": "Sc_Hf–Cu_i", "level": "(+2/+1)", "series": ["Capture at the levels of Sc_Hf–Cu_i in monoclinic HfO₂", "Capture at the (+2/+1) level of Sc_Hf in monoclinic HfO₂, alone and with a neighbouring defect", "Capture at the (+2/+1) level of Cu_i in monoclinic HfO₂, alone and with a neighbouring defect"], "method": "Every value is calculated by DFT, and not measured, in our plane-wave PAW DFT code. Each is under its method's name: the screened hybrid HSE06; DD-r²SCAN, which is r²SCAN with a share of 1/ε∞ = 0.22 of unscreened exact exchange; the middle-range hybrid HISS; or plain r²SCAN, whose gap is too narrow. The cell has 144 sites, on r²SCAN's lattice, with one mean-value k-point and smooth cutoffs centred on 510 eV (HSE06 and HISS) and 540 eV (DD-r²SCAN and r²SCAN). Each charge's start came from a search of many sites, shapes and spins in r²SCAN and HSE06, on an earlier build. HSE06 relaxed those starts. To find two states that a downhill path joins, one charge's structure is then given the other charge and relaxed. Each method relaxed both states at those spins, and followed each along the line through the minima, with closed shells kept unpolarised. Lower electronic states were searched for at both minima's structures, and not at the other points. The points take a looser SCF tolerance than the default, which moved a test's energy by under 0.2 meV. Where the carrier leaves its orbital on the defect, the difference of the two curves is extended as a straight line. Levels have Kumagai and Oba's correction (Phys. Rev. B 89, 195205), and count from that method's own band edges. The ions beyond the cell are added, as a second vibration that a point charge displaces, to the relaxation energies, Huang–Rhys factors, light, barriers and cross-sections. Cross-sections follow Alkauskas, Yan and Van de Walle (Phys. Rev. B 90, 075202), on each method's anharmonic curves. All take HSE06's electron–phonon coupling with the bands within 26 meV of the edge, uncorrected for the cell's charge, and a point charge's Sommerfeld factor at HSE06's harmonic mean mass. That analysis is by our own code. There is no spin–orbit coupling, dispersion term, vibrational entropy or narrowing of the gap by vibrations.", "lab_check": {"result": "This kind missed most of the marks that were set before it was compared with measurements. Only its levels passed. The figures are HSE06's, mostly for Si, Ge and GaN, and no gate oxide or silicon nitride was checked.", "levels": "Passed in HSE06 and DD-r²SCAN, and missed in the other two. 55 of 57 were found, and missed by 0.13 eV on average (10% of the gap), and by up to 0.67. DD-r²SCAN's missed by 0.13, HISS's by 0.18 and r²SCAN's by 0.28. Differences within a host missed by 0.14 eV, which is 90% of their mean size, though those over 0.2 eV had the right sign in 93% of pairs. The only three in oxides (Ga₂O₃ and ZnO) were all about 0.4 eV too shallow (34 to 71% of their depth). HSE06's gaps of GaN and AlN are 8% too narrow, and the other hybrids' 5 to 16% too wide. Oxides' gaps may be further off.", "relaxation_energies": "Missed. 20 were too large by 0.17 eV on average (53% of the measured mean), as an offset and not a factor, and the other hybrids' were larger still. In GaN about 0.07 eV of that comes from how the measured ones are defined. Changes within a host were good to 28%, and those over 0.1 eV had the right sign in 96% of pairs. Ten phonon energies were 37% too low, largely as they leave out the ions beyond the cell.", "light": "Missed. All 16 energies were too low, by 0.45 eV on average (17%; DD-r²SCAN's missed by 12% and HISS's by 11%) and by up to 1.3 in ZnO, though changes over 0.2 eV within a host all had the right sign. Ten widths in GaN were within 11% on average, but their order was unreliable.", "cross_sections": "Missed badly. 30 of 44 got a value. The 16 that release under three times their relaxation energy were off by a median factor of 10, and by up to 10⁵. The other 14 were off by a median factor of about 6,000, and by up to 10¹⁰ or more, nearly all too low, as were all 7 at attractive centres.", "barriers": "Missed. The cross-sections' own had a value for only 11, which missed by 0.02 eV on average, or as much as their size. Of the 16 classical barriers on the curves, 8 were under 0.1 eV, and the rest were 0.12 to 2.3 eV. So a high barrier or a small cross-section here doesn't show that the real capture is slow."}, "known_error": "A random sample, of 69 levels of 25 defects, was repeated in HSE06 in a cell about twice as large, at one k-point. In gaps over 2 eV the levels moved by 0.3% of the gap on average, the relaxation energies by 1.5% of their mean and the barriers by 5% of theirs. In narrower gaps those were 1.3%, 7% and 27%, the last mostly in a few cases. Cross-sections typically moved under twofold, but at worst by over 10⁵ (in Ge). By the later, fuller set of those repeats, about one in nine distances between the minima, and one in seven Huang–Rhys factors, moved by 10% or more. Searching 26 crossings in all coordinates changed their barriers by about 20% of their mean, and lowered 5 by over 0.1 eV. In a small cell, VASP's HSE06 repeated 172 sums of the two relaxation energies to 0.3% of their mean in the wider gaps, and to 0.5% in the narrower. In one more it ended in another electronic state, and was 55% higher. A barrier that rests on an extended curve is rough. Searching 61 defects again, with three times the random moves, found a lower state at 7 of their 183 stable charges (4%).", "definitions": "Q is the mass-weighted distance along the straight line from the higher charge's minimum (x = 0) to the lower's (x = 1). A charge's relaxation energy is its energy at the other's structure above its own minimum. Its phonon energy is from the cell's curvature along Q about that minimum, and its Huang–Rhys factor counts the phonons in its relaxation. A barrier on the curves is the least classical energy at which the two states meet, with the carrier at its band's edge. Tunnelling or a crossing off the line can make a real activation energy far lower, and a repulsive centre's field adds to it. Marcus's is (released − λ)²/4λ, for the mean relaxation energy λ, where the two are within twofold. A capture is inverted if it releases more than the final charge's relaxation energy. Light's energies are vertical ones, between the level and that band's edge. They're given where they lie in the gap and both charges keep the carrier on the defect, and don't show that it glows. A width is at half height, for a Gaussian. It takes one vibration along the line for all those in the cell, and so is narrower than they would give wherever soft and stiff ones both take part. A cross-section is for direct capture by many phonons alone, into one final structure, and is the coefficient over √(3kT/m), with the density-of-states mass. It leaves out capture through excited or hydrogen-like states, other vibrations, Auger capture and light, so a real one can be far larger. The carrier is taken to be in its band, though many oxides trap holes by themselves. A host's atom between the sites, with an empty site beside it, has sometimes just swung aside by about 1 Å, with its bonds whole. A small v is a vacancy.", "notes_with_values_in_HSE06_unless_they_name_another_method": ["In this host HSE06 traps a hole with no defect, about 0.11 eV from its band's edge. So a defect binds one only by as much as its level is deeper than that."], "band_gap_eV": {"HSE06": 5.72, "DD-r²SCAN": 6.58, "HISS": 6.58, "r²SCAN": 4.59}, "level_above_valence_band_eV": {"HSE06": 0.88, "DD-r²SCAN": 1.19, "HISS": 1.17, "r²SCAN": 0.57}, "distance_between_the_minima_u½Å": {"HSE06": 1.94, "DD-r²SCAN": 1.95, "HISS": 1.96, "r²SCAN": 1.85}, "longest_move_of_an_atom_Å": {"HSE06": 0.11, "DD-r²SCAN": 0.11, "HISS": 0.11, "r²SCAN": 0.1}, "part_of_each_relaxation_energy_from_ions_beyond_the_cell_eV": 0.28, "states": [{"charge": 2, "net_spin_μB": 0, "structure_in_HSE06": "One Sc lies 0.33 Å from a 7-fold site of Hf, with 7 O at 2.03 to 2.30 Å and 1 Cu at 2.56 Å. One Cu lies between the sites, with 4 O at 1.80 to 1.82 Å, 1 Sc at 2.56 Å and 1 Hf at 2.61 Å. Those two atoms are 2.56 Å apart.", "relaxation_energy_eV": {"HSE06": 1.02, "DD-r²SCAN": 1.06, "HISS": 1.14, "r²SCAN": 0.81}, "phonon_energy_meV": {"HSE06": 43, "DD-r²SCAN": 44, "HISS": 46, "r²SCAN": 39}, "Huang_Rhys_factor": {"HSE06": 21.0, "DD-r²SCAN": 21.0, "HISS": 22.0, "r²SCAN": 17.0}}, {"charge": 1, "net_spin_μB": 1, "structure_in_HSE06": "One Sc lies 0.30 Å from a 7-fold site of Hf, with 7 O at 2.04 to 2.33 Å and 1 Cu at 2.51 Å. One Cu lies between the sites, with 4 O at 1.90 to 1.93 Å, 1 Sc at 2.51 Å and 1 Hf at 2.59 Å. Those two atoms are 2.51 Å apart.", "relaxation_energy_eV": {"HSE06": 1.13, "DD-r²SCAN": 1.17, "HISS": 1.25, "r²SCAN": 0.97}, "phonon_energy_meV": {"HSE06": 42, "DD-r²SCAN": 43, "HISS": 44, "r²SCAN": 40}, "Huang_Rhys_factor": {"HSE06": 24.0, "DD-r²SCAN": 24.0, "HISS": 25.0, "r²SCAN": 21.0}}], "electron_capture": {"reaction": "Sc_Hf–Cu_i(+2) + e⁻ → Sc_Hf–Cu_i(+1)", "centre": "attractive", "energy_released_eV": {"HSE06": 4.84, "DD-r²SCAN": 5.39, "HISS": 5.41, "r²SCAN": 4.01}, "barrier_rests_on_an_extended_curve_in": "r²SCAN", "barrier_on_the_curves_eV": {"HSE06": "over 2.5", "DD-r²SCAN": "over 2.5", "HISS": "over 2.5"}, "Marcus's_barrier_eV": {"HSE06": "over 2.5", "DD-r²SCAN": "over 2.5", "HISS": "over 2.5", "r²SCAN": "over 2.5"}, "emitted_light_eV": {"HSE06": 3.71, "DD-r²SCAN": 4.23, "HISS": 4.16, "r²SCAN": 3.05}, "its_width_at_0_K_eV": {"HSE06": 0.59, "DD-r²SCAN": 0.6, "HISS": 0.63, "r²SCAN": 0.55}, "absorbed_light_that_frees_the_carrier_eV": {"DD-r²SCAN": 6.45, "HISS": 6.55}, "doubts_on_the_cross_section": "In HSE06 the capture releases over three times its relaxation energy, where one vibration gives far too little, and other routes usually take over. The coupling along the line is very weak, as it is where symmetry forbids it, so other vibrations, or a band just past the edge, may carry the capture. An attractive centre often captures much faster through its hydrogen-like states.", "direct_multiphonon_cross_section_at_300_K_cm²": {"HSE06": "under 1e-24", "DD-r²SCAN": "under 1e-24", "HISS": "under 1e-24", "r²SCAN": "under 1e-24"}, "in_HSE06": {"coupling_eV_per_u½Å": 0.0009, "coupling_taken_at": "Sc_Hf–Cu_i(+1)", "Sommerfeld_factor_at_300_K": 21.0}}, "hole_capture": {"reaction": "Sc_Hf–Cu_i(+1) + h⁺ → Sc_Hf–Cu_i(+2)", "centre": "repulsive", "energy_released_eV": {"HSE06": 0.88, "DD-r²SCAN": 1.19, "HISS": 1.17, "r²SCAN": 0.57}, "barrier_on_the_curves_eV": {"HSE06": 0.01, "DD-r²SCAN": 0.0, "HISS": 0.0, "r²SCAN": 0.02}, "Marcus's_barrier_eV": {"HSE06": 0.01, "DD-r²SCAN": 0.0, "HISS": 0.0, "r²SCAN": 0.03}, "emitted_light_eV": {"DD-r²SCAN": 0.13}, "absorbed_light_that_frees_the_carrier_eV": {"HSE06": 2.01, "DD-r²SCAN": 2.35, "HISS": 2.42, "r²SCAN": 1.54}, "direct_multiphonon_cross_section_at_300_K_cm²": {"HSE06": 2e-17, "DD-r²SCAN": 2.3e-17, "HISS": 2.3e-17, "r²SCAN": 1.1e-17}, "its_range_among_the_hybrids_in_decades": 0.1, "in_HSE06": {"coupling_eV_per_u½Å": 0.034, "coupling_taken_at": "Sc_Hf–Cu_i(+2)", "Sommerfeld_factor_at_300_K": 0.0014, "coefficient_at_300_K_cm³_per_s": 1.3e-10, "cross_section_cm²": {"150 K": 3e-18, "450 K": 4.2e-17}, "its_activation_energy_near_300_K_eV": 0.06}}, "agreement_between_methods": {"the_level_lies": {"in the gap's lower half": "HSE06, DD-r²SCAN, HISS and r²SCAN"}, "the_lower_barrier_on_the_curves_is": {"the hole's": "HSE06, DD-r²SCAN, HISS and r²SCAN"}, "the_electron's_capture_is": {"inverted": "HSE06, DD-r²SCAN, HISS and r²SCAN"}, "the_hole's_capture_is": {"not inverted": "HSE06 and r²SCAN", "inverted": "DD-r²SCAN and HISS"}, "range_of_λ_among_the_hybrids_as_percent_of_its_mean": 11}, "atoms_in_HSE06": {"orbital_that_takes_the_carrier": "By Löwdin's projections at x = 0.5 and one k-point, which can make like atoms differ, it has 38% on Cu1 (mostly d), 14% on O1 (mostly p), 14% on O2 (mostly p), 13% on O4 (mostly p) and 13% on O3 (mostly p), and 1% on the half of the atoms that is furthest from the defect.", "bonds_and_near_distances_that_change_most_Å_from_+2_to_+1": ["O4–Cu1 1.820 → 1.926", "O4–Hf3 2.314 → 2.212", "O2–Cu1 1.804 → 1.906", "O1–Cu1 1.798 → 1.898", "O3–Cu1 1.813 → 1.913", "O2–Hf2 2.273 → 2.178"], "columns": "atom | place at x = 0, in Å from the defect's middle | move to x = 1, in Å | moments at x = 0 and 1, in μB | Bader charges likewise", "nearest_atoms": ["Cu1 | -0.95 -0.11 0.85 | 0.04 -0.02 0.01 | 0.00 0.65 | 1.25 1.11", "Sc1 | 0.95 0.11 -0.85 | -0.05 0.01 -0.01 | 0.00 0.00 | 2.14 2.13", "O1 | -0.53 1.47 0.10 | 0.04 0.08 -0.02 | 0.00 0.08 | -1.20 -1.32", "O2 | -1.03 -0.90 -0.77 | -0.01 -0.04 -0.09 | 0.00 0.08 | -1.22 -1.33", "O3 | -1.44 -1.67 1.63 | -0.04 -0.09 0.05 | 0.00 0.08 | -1.23 -1.33", "O4 | -0.97 0.68 2.49 | 0.00 0.03 0.10 | 0.00 0.08 | -1.23 -1.33", "O5 | 2.36 1.28 -1.71 | -0.01 0.00 0.00 | 0.00 0.00 | -1.39 -1.40", "O6 | 1.82 -1.44 -1.90 | -0.01 0.00 0.00 | 0.00 0.00 | -1.39 -1.40", "O7 | -0.04 0.77 -2.56 | 0.00 0.00 -0.03 | 0.00 0.00 | -1.35 -1.35", "O8 | 1.34 -1.34 0.75 | -0.02 0.00 0.00 | 0.00 0.00 | -1.41 -1.41", "O9 | 1.85 1.20 0.96 | 0.01 0.00 0.01 | 0.00 0.00 | -1.41 -1.41", "Hf1 | -2.92 -0.33 2.54 | 0.05 0.00 -0.01 | 0.00 0.00 | 2.73 2.73", "O10 | -3.32 1.13 1.02 | 0.01 0.00 0.00 | 0.00 0.00 | -1.41 -1.41", "Hf2 | -1.77 -0.26 -2.82 | 0.01 -0.03 0.01 | 0.00 0.01 | 2.79 2.78", "Hf3 | -0.18 0.06 4.58 | -0.01 0.03 -0.01 | 0.00 0.01 | 2.79 2.78"]}, "curves_in_HSE06": {"columns": "x | Q in u½Å | the cell's energy in eV above its own minimum, of Sc_Hf–Cu_i(+2) | of Sc_Hf–Cu_i(+1). Brackets mark a point that the curve leaves out, as one charge's electrons are changing their state there or before it, and a dash one that wasn't obtained.", "points": ["-1.63 | -3.17 | 2.622 | 6.559", "-1.23 | -2.38 | 1.418 | 4.567", "-0.83 | -1.61 | 0.617 | 2.987", "-0.42 | -0.82 | 0.153 | 1.753", "0.00 | 0.00 | 0.000 | 0.843", "0.25 | 0.48 | 0.050 | 0.467", "0.50 | 0.97 | 0.194 | 0.204", "0.75 | 1.45 | 0.425 | 0.050", "1.00 | 1.94 | 0.733 | 0.000", "1.42 | 2.75 | 1.387 | 0.134", "1.89 | 3.66 | 2.255 | 0.590", "2.38 | 4.61 | (3.206) | 1.390", "2.90 | 5.63 | – | 2.588"]}, "host_crystal": {"primitive_cell_Å": ["5.1136 0.0000 -0.0068", "0.0000 5.1816 0.0000", "-0.8647 0.0000 5.2237"], "supercell_matrix": [[-1, 2, -1], [1, 2, 1], [2, -1, -1]], "nearest_image_Å": 12.4, "means_over_directions_in_r²SCAN": {"optical_permittivity": 4.55, "static_permittivity": 17.6, "mean_longitudinal_optical_phonon_meV": 83}, "masses_of_one_band_and_valley_in_HSE06": {"electron": {"density_of_states": 1.6, "harmonic_mean": 1.3}, "hole": {"density_of_states": 3.1, "harmonic_mean": 2.7}}}, "run_times": ["HSE06 relaxation and search for lower electronic states in our DFT code, 3 runs (145 atoms): 32 to 38 s each on one H100.", "HSE06 in our DFT code: both charges' relaxations, the points of both curves, and the searches for lower electronic states (145 atoms): 245 s on one H100.", "HSE06 relaxation of the perfect supercell, and band edges in the primitive cell, in our DFT code (144 atoms): 19 s on one H200.", "HSE06 electron–phonon couplings with the band edges in our DFT code (145 atoms): 195 s on one H100.", "DD-r²SCAN in our DFT code: both charges' relaxations, the points of both curves, and the searches for lower electronic states (145 atoms): 392 s on one H100.", "DD-r²SCAN relaxation of the perfect supercell, and band edges in the primitive cell, in our DFT code (144 atoms): 17 s on one H200.", "HISS in our DFT code: both charges' relaxations, the points of both curves, and the searches for lower electronic states (145 atoms): 312 s on one H100.", "HISS relaxation of the perfect supercell, and band edges in the primitive cell, in our DFT code (144 atoms): 49 s on one H200.", "r²SCAN in our DFT code: both charges' relaxations, the points of both curves, and the searches for lower electronic states (145 atoms): 1,688 s on 32 vCPUs (AMD EPYC 9755).", "r²SCAN relaxation of the perfect supercell, and band edges in the primitive cell, in our DFT code (144 atoms): 20 s on 32 vCPUs (AMD EPYC)."]}